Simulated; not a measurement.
{"formula": "Zr3N4", "space_group": "Pnma", "property": "point defect", "of": {"defect": "Nb on Zr's site", "site": ["Zr", "4c", 0.0691, 0.25, 0.1249]}, "method": {"name": "HSE06 supercell at one k-point, with the atoms held where r²SCAN left them after a search in PBEsol, and corrected for its size", "program": "VASP 6.6.1, with our DFT code for the band gap and the permittivities, and pydefect 0.10.1 for the correction", "known_error": "Twenty donors' levels were 0.13 eV from measured ones on average, but the eight deeper than 0.1 eV were 0.3 off and the worst 1.2."}, "notes": ["Only the nearest neighbours are listed, so longer bonds may be left out.", "The remaining notes are on the crystal's structure and ground state.", "The gap in r²SCAN is typically 20 to 30% too narrow, by our tests."], "caution": "Some of these results are doubtful; see the notes after them.", "structure": {"cell": {"a": 9.797, "b": 3.282, "c": 10.817}, "sites": [["Zr", "4c", 0.0691, 0.25, 0.1249], ["Zr", "4c", 0.1069, 0.25, 0.5935], ["Zr", "4c", 0.2308, 0.25, 0.8529], ["N", "4c", 0.006, 0.25, 0.7745], ["N", "4c", 0.2624, 0.25, 0.2151], ["N", "4c", 0.3567, 0.25, 0.4819], ["N", "4c", 0.397, 0.25, 0.9723]], "relaxed_in": "r²SCAN", "starting_structure": "a calculated one from the Materials Project"}, "values": {"host_band_gap_eV": 1.98, "stable_charges": [1, 0], "further_charges_may_be_stable": true, "transition_levels": [{"charges": "+1/0", "above_valence_band_eV": null, "below_conduction_band_eV": null}]}, "ground_state": {"method": "r²SCAN", "program": "our DFT code", "energy_above_hull_meV_per_atom": 0, "magnetic_order": "none"}, "notes_on_the_results": {"notes": ["Charges from +1 to −1 were calculated, in a supercell of 84 atoms whose images lie 9.8 Å apart. There, at one mean-value k-point, away from Γ, VASP relaxed ten defect structures with PBEsol, and then, with r²SCAN, the best at each charge that the defect held. A relaxation stops, often at its first step in the second functional, once it is predicted to gain under 4 meV more in the first or 8 meV in the second, and that gain is counted. One that runs out of steps may have up to 50 meV left. The size correction (after Kumagai and Oba) uses a static permittivity of 46 to 70 by axis. Of three sites it is on the one that is lowest at a charge of +1, by 0.20 and 0.32 eV in PBEsol. Its other charges were started only there, and on another site its levels may differ.", "VASP then ran HSE06 on two of the defect's structures and on the perfect cell, with the atoms held. Those are the states that were stable in r²SCAN or might become so, and the hybrid hasn't tested any other charge. The valence-band top is the perfect cell's highest level, moved by r²SCAN's step from its k-point to the true top, and the gap of 2.0 eV is HSE06's by our DFT code.", "A carrier is widely spread in the hybrid. In so small a cell its exchange with itself and the size correction then make its level too deep, so that isn't settled.", "As the Fermi level rises through the gap, the defect's charge goes from +1 to 0. (+1/0) isn't settled, and came out 1.86 eV above the valence-band top and 0.12 eV below the conduction-band bottom. No negative state was found to be stable in the gap.", "Counting from the valence-band top, the study from r²SCAN's energies, in the same gap, has (+1/0) at 1.94 eV.", "At a charge of +1, it has 6 N at 1.97 to 2.41 Å, where Zr had 6 N at 2.10 to 2.38 Å. At a charge of 0, with one unpaired electron, it has 6 N at 2.00 to 2.41 Å, where Zr had 6 N at 2.10 to 2.38 Å.", "At a charge of 0 a carrier has a wide orbital, which in so small a cell gains up to 0.13 eV too much by exchange with itself, so it may be bound that much less.", "Where Nb has a partly filled d or f shell, its levels are less sure, since its structures and spins are r²SCAN's, and a hybrid too can misplace such a shell. At a charge of −1 the extra electrons spread widely from each of the search's usual starting structures that settled in PBEsol, whose conduction band lies too low. So four distorted starting structures were relaxed again at a k-point where that band lies 0.35 eV higher. None gave a settled structure with those electrons localised in the gap. A DX centre isn't ruled out."]}, "run_times": {"this_property": ["Our DFT code, r²SCAN single point (28 atoms, 32 k-points): 14 s on 4 vCPUs (AMD EPYC).", "Our DFT code, HSE06 single point with band energies (28 atoms, 48 k-points, bands at 1 k-point): 4.0 min on 16 vCPUs (AMD EPYC).", "Our DFT code, r²SCAN single point with band energies (28 atoms, 81 k-points, bands at 4 k-points): 9 s on 16 vCPUs (AMD EPYC).", "Our DFT code, r²SCAN DFPT Γ-point phonons, permittivity and Born charges with their ground state (28 atoms, 84 k-points, further k-points of its own for the field's response): 3.0 min on 16 vCPUs (AMD EPYC).", "pydefect, finite-size charge corrections, 12 runs: 2 to 3 s each on 4 vCPUs (AMD EPYC), summing to 30 s.", "Its runs, timed or not, include those on the perfect crystal, and the semilocal search for the defect's structures."]}}